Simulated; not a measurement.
{"formula": "Ag3In5", "space_group": "P6_3/mcm", "property": "orbital make-up of the electronic states", "method": {"name": "r²SCAN, with Löwdin's projections of the states", "program": "our DFT code", "known_error": "In our tests on 61 crystals, our DFT code and VASP agreed within 0.05 eV on a centre and 1 point on a share nine times in ten, but another choice of orbitals often changes a share by 10 to 60% of itself, and typically moves a centre by 0.1 eV, or by 0.3 for an early metal's d and 0.7 for a metal's p."}, "notes": ["Our DFT code projects the states on free atoms' orbitals, made orthogonal by Löwdin's method, and our own script averages over energy, so counts and shares are approximate.", "A shell's centre is the mean energy of the middle 80% of its filled states, over all its element's atoms, and its marks are the means around their 10% and 90% points. Its count includes its share of the bonds, so a formally empty shell has one too.", "Energies are from the Fermi level, and states are counted down to −12 eV, or −17 for In 5s and In 5p. A shell may have gaps between its marks, so its centre is a mean and needn't be a level. Weight in a distant band can pull a mark far out, and the centre too.", "Densities of states are of both spins, and are converged to about 5%, except beside narrow peaks and in dips. Those at the Fermi level are averaged over about 0.1 eV, so beside a steep edge they take in its tail.", "The rest of the states lies in shells that aren't named, such as most elements' outer s, or in no orbital, as between the atoms. Most metals' empty p shells aren't projected on, so their neighbours' counts and shares take in part of that weight.", "These states are calculated without spin–orbit coupling, which would split In 5p."], "structure": {"cell": {"a": 8.54, "c": 5.728}, "sites": [["Ag", "6g", 0.4175, 0, 0.25], ["In", "4d", "1/3", "2/3", 0], ["In", "6g", 0.771, 0, 0.25]], "relaxed_in": "r²SCAN", "starting_structure": "a calculated one from the Alexandria database"}, "values": {"filled_shells": {"Ag 4d": {"electrons_per_atom": 9.8, "centre_eV": -5.27, "lower_mark_eV": -6.0, "upper_mark_eV": -4.3}, "In 5s": {"electrons_per_atom": 1.4, "centre_eV": -4.91, "lower_mark_eV": -8.4, "upper_mark_eV": -0.9}, "In 5p": {"electrons_per_atom": 2.0, "centre_eV": -3.6, "lower_mark_eV": -7.5, "upper_mark_eV": -0.6}}, "states_at_the_fermi_level_per_eV_per_atom": 0.3, "mean_states_per_eV_per_atom_in_ranges_from_the_fermi_level": {"−1.5 to 0 eV": 0.36, "−0.3 to 0 eV": 0.34, "0 to 0.3 eV": 0.32, "0 to 1.5 eV": 0.39}, "shares_at_the_fermi_level_percent": {"In 5p": 59, "In 5s": 25, "Ag 4d": 5, "the rest": 11}, "states_at_the_fermi_level_per_eV_per_atom_of_its_element": {"Ag 4d": 0.042, "In 5s": 0.12, "In 5p": 0.28}}, "ground_state": {"method": "r²SCAN", "program": "our DFT code", "energy_above_hull_meV_per_atom": 109, "magnetic_order": "none"}, "notes_on_the_results": {"notes": ["Within 1.5 eV of the Fermi level the density of states, per eV and atom and averaged over about 0.1 eV, is highest (0.46) at +0.55 eV. Within 1.5 eV of the Fermi level it is lowest (0.30) at the Fermi level."]}, "run_times": {"this_property": ["Our DFT code, r²SCAN single point with density of states (16 atoms, 150 k-points, 972-point k-mesh for the density of states): 46 s on 16 vCPUs (Intel Xeon)."]}}